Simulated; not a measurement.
{"formula": "CuGa2AsSe2", "space_group": "I-4m2", "property": "point defect", "of": {"defect": "Se vacancy"}, "method": {"name": "HSE06 supercell at one k-point, with the atoms held where r²SCAN left them after a search in PBEsol, and corrected for its size", "program": "VASP 6.6.1, with our DFT code for the band gap and the permittivities, our DFT code for the step to the valence-band top, and pydefect 0.10.1 for the correction", "known_error": "Seven anion vacancies' levels were 0.5 eV from measured ones on average. Any check of this hybrid's levels against measurement, here or in the notes, used r²SCAN's step from the supercell's highest filled level to the valence-band top. None was repeated with the hybrid's own step, which is used here. That step is calculated in our DFT code, and is taken to be the same in VASP."}, "notes": ["Charges from +2 to −4 were calculated, in a supercell of 54 atoms whose images lie 11.9 Å apart. There, at one mean-value k-point, away from Γ, VASP relaxed 19 defect structures with PBEsol, and then, with r²SCAN, the best at each charge that the defect held. A relaxation stops, often at its first step in the second functional, once it is predicted to gain under 4 meV more in the first or 8 meV in the second, and that gain is counted. One that runs out of steps may have up to 50 meV left. The size correction (after Kumagai and Oba) uses a static permittivity of 11.2 to 12.2 by axis, from our DFT code's perturbation theory with r²SCAN. That functional gives this crystal a direct gap of only 0.19 eV, so the permittivity is a rough one, from a coarse k-mesh that avoids the points of high symmetry.", "Only the nearest neighbours are listed, so longer bonds may be left out.", "The remaining notes are on the crystal's structure and ground state.", "r²SCAN puts Cu's and Ag's filled d levels too high, so such a compound's gap is typically 0.6 to 1.1 eV too narrow, and can close."], "caution": "Some of these results are doubtful; see the notes after them.", "values": {"host_band_gap_eV": 0.89, "stable_charges": [0, -2], "further_charges_may_be_stable": true, "transition_levels": [{"charges": "0/-2", "above_valence_band_eV": 0.81, "below_conduction_band_eV": 0.08}]}, "structure": {"cell": {"a": 3.963, "c": 16.921}, "sites": [["Cu", "2a", 0, 0, 0], ["Ga", "4e", 0, 0, 0.3337], ["As", "2c", 0, 0.5, 0.25], ["Se", "4f", 0, 0.5, 0.5803]], "relaxed_in": "r²SCAN", "starting_structure": "a calculated one, made by putting other elements into a structure from the Materials Project or the Crystallography Open Database and relaxing it with the learned potential PET-OMat"}, "ground_state": {"method": "r²SCAN", "program": "our DFT code", "energy_above_hull_meV_per_atom": 12, "magnetic_order": "none"}, "notes_on_the_results": {"notes": ["VASP then ran HSE06 on three of the defect's structures and on the perfect cell, with the atoms held. Those are the states that were stable in r²SCAN or might become so, and the hybrid hasn't tested any other charge. The valence-band top is the perfect cell's highest level, moved by HSE06's own step from its k-point to the true top, and the gap of 0.9 eV is HSE06's by our DFT code. The step from the perfect cell's highest filled level to the valence-band top is 0.19 eV, by two HSE06 runs in our DFT code on r²SCAN's structures: the perfect supercell at its one k-point, and the crystal's own cell on a k-mesh. Having only one k-point shifts that level, usually downwards through the exact exchange, and counting the step from it cancels that error.", "As the Fermi level rises through the gap, the defect's charge goes from 0 to −2. (0/−2) lies 0.81 eV above the valence-band top and 0.08 eV below the conduction-band bottom. It takes more than one electron at once, but there the charge −1 lies 0.01 eV higher, so near that a negative U isn't shown. No positive state was found to be stable in the gap.", "Counting from the valence-band top, the study from r²SCAN's energies, in the same gap, has (0/−1) at 0.60 eV; (−1/−2) at 0.85 eV. Not all of that study's levels are settled.", "At a charge of 0, its 2 nearest Cu (at first 2.40 Å away) move about 0.55 Å outwards, and its 2 nearest Ga (at first 2.46 Å away) move about 0.45 Å inwards. At a charge of −2, one Cu atom nearby moves 1.2 Å towards the site, and then has 1 Cu at 2.46 Å, 2 Ga at 2.49 to 2.63 Å and 2 Se at 2.62 to 2.74 Å, while one other Cu atom moves 1.1 Å towards the site.", "That near the conduction-band bottom, and at so high a charge, (0/−2) may not lie in the gap at all, given the error of the correction for the cell's size."]}, "run_times": {"this_property": ["Our DFT code, r²SCAN single point (6 atoms, 64 k-points): 6 s on 4 vCPUs (AMD EPYC).", "Our DFT code, HSE06 single point with band energies, 2 runs (6 atoms, 147 k-points): 45 s (bands at 1 k-point) and 72 s (bands at 3 k-points) on 16 vCPUs (AMD EPYC).", "Our DFT code, HSE06 single point (6 atoms, 147 k-points): 40 s on 16 vCPUs (AMD EPYC).", "Our DFT code, r²SCAN single point with band energies (6 atoms, 144 k-points, bands at 4 k-points): 8 s on 4 vCPUs (AMD EPYC).", "Our DFT code, r²SCAN DFPT permittivity and Born charges with their ground state (6 atoms, 64 k-points): 4.4 min on 4 vCPUs (AMD EPYC).", "Our DFT code, r²SCAN DFPT Γ-point phonons with their ground state (6 atoms, 64 k-points): 14 min on 4 vCPUs (AMD EPYC).", "pydefect, finite-size charge corrections, 22 runs: 2 to 3 s each on 4 vCPUs, summing to 48 s.", "Our DFT code, HSE06 single point of the perfect supercell for the step to the valence-band top (54 atoms, 1 k-point): 14 s on 16 vCPUs (Intel Xeon).", "Our DFT code, HSE06 single point with band edges for the step to the valence-band top (6 atoms, 147 k-points): 9 s on 16 vCPUs (Intel Xeon).", "Its runs, timed or not, include those on the perfect crystal, and the semilocal search for the defect's structures."]}}